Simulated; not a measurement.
{"formula": "Mn5Rh6In", "space_group": "Immm", "property": "orbital make-up of the electronic states", "method": {"name": "r²SCAN, with Löwdin's projections of the states", "program": "our DFT code", "known_error": "In our tests on 61 crystals, our DFT code and VASP agreed within 0.05 eV on a centre and 1 point on a share nine times in ten, but another choice of orbitals often changes a share by 10 to 60% of itself, and typically moves a centre by 0.1 eV, or by 0.3 for an early metal's d and 0.7 for a metal's p."}, "notes": ["Our DFT code projects the states on free atoms' orbitals, made orthogonal by Löwdin's method, and our own script averages over energy, so counts and shares are approximate.", "A shell's centre is the mean energy of the middle 80% of its filled states, over all its element's atoms, and its marks are the means around their 10% and 90% points. Its count includes its share of the bonds, so a formally empty shell has one too.", "Energies are from the Fermi level, and states are counted down to −12 eV, or −17 for In 5s and In 5p. A shell may have gaps between its marks, so its centre is a mean and needn't be a level. Weight in a distant band can pull a mark far out, and the centre too.", "Densities of states are of both spins, and are converged to about 5%, except beside narrow peaks and in dips. Those at the Fermi level are averaged over about 0.1 eV, so beside a steep edge they take in its tail.", "The rest of the states lies in shells that aren't named, such as most elements' outer s, or in no orbital, as between the atoms. Most metals' empty p shells aren't projected on, so their neighbours' counts and shares take in part of that weight.", "These states are calculated without spin–orbit coupling, which would split In 5p.", "The remaining notes are on the crystal's structure and ground state.", "r²SCAN can give a metal moments that are too large, or that the real one lacks, and can choose the wrong order.", "r²SCAN's large moments on Mn made several metals' volumes over 5% too large in our tests."], "structure": {"cell": {"a": 4.292, "b": 6.233, "c": 12.945}, "sites": [["Mn", "2a", 0, 0, 0], ["Mn", "4i", 0, 0, 0.3346], ["Mn", "4j", 0.5, 0, 0.1675], ["Rh", "4h", 0, 0.2602, 0.5], ["Rh", "8l", 0, 0.243, 0.1705], ["In", "2d", 0.5, 0, 0.5]], "relaxed_in": "r²SCAN", "starting_structure": "a calculated one from the Alexandria database"}, "values": {"filled_shells": {"Mn 3d": {"electrons_per_atom": 5.5, "centre_eV": -2.8, "lower_mark_eV": -4.5, "upper_mark_eV": -1.0}, "Rh 4d": {"electrons_per_atom": 8.5, "centre_eV": -2.49, "lower_mark_eV": -4.5, "upper_mark_eV": -0.8}, "In 5s": {"electrons_per_atom": 1.2, "centre_eV": -6.53, "lower_mark_eV": -8.2, "upper_mark_eV": -1.7}, "In 5p": {"electrons_per_atom": 2.3, "centre_eV": -3.63, "lower_mark_eV": -5.8, "upper_mark_eV": -0.9}}, "states_at_the_fermi_level_per_eV_per_atom": 0.59, "mean_states_per_eV_per_atom_in_ranges_from_the_fermi_level": {"−1.5 to 0 eV": 1.15, "−0.3 to 0 eV": 0.69, "0 to 0.3 eV": 0.54, "0 to 1.5 eV": 0.4}, "shares_at_the_fermi_level_percent": {"Rh 4d": 59, "Mn 3d": 24, "In 5p": 3, "In 5s": 1, "the rest": 13}, "states_at_the_fermi_level_per_eV_per_atom_of_its_element": {"Mn 3d": 0.34, "Rh 4d": 0.69, "In 5s": 0.043, "In 5p": 0.24}}, "ground_state": {"method": "r²SCAN", "program": "our DFT code", "energy_above_hull_meV_per_atom": 6, "magnetic_order": "antiferromagnetic"}, "notes_on_the_results": {"notes": ["Within 1.5 eV of the Fermi level the density of states, per eV and atom and averaged over about 0.1 eV, is highest (2.15) at the lower end of that range. Within 1.5 eV of the Fermi level it is lowest (0.28) at +1.00 eV."]}, "run_times": {"this_property": ["Our DFT code, r²SCAN single point with density of states (24 atoms, 144 k-points, 825-point k-mesh for the density of states, spin-polarised): 3.5 min on 16 vCPUs (Intel Xeon)."]}}